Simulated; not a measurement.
{"formula": "Na2S4O6·2H2O", "space_group": "C2", "property": "Seebeck coefficient against doping and temperature", "of": {"carriers": "holes"}, "method": {"name": "Boltzmann equation at a constant relaxation time, on r²SCAN's bands with spin–orbit coupling", "program": "The DFT code and BoltzTraP2 26.3.1", "known_error": "In our only tests with gaps over 1 eV in r²SCAN, on three oxides and TiCoSb, whose gaps reach 2.2 eV, it fell short of all 14 measured coefficients, typically by a third."}, "notes": ["BoltzTraP2 interpolated the bands from 430 k-points that symmetry leaves distinct, and misses further points near the edges by about 1 meV.", "Each mass is that of one parabolic band with as many holes and the same conductivity or Seebeck coefficient.", "While one sign of carrier conducts, the coefficient depends on how the relaxation time changes with energy, and not on its length. The second set of values has scattering in proportion to the density of states, which in doped crystals missed measurements by more, nearly always falling short, and sometimes had the wrong sign.", "The highest power factor is sought among the dopings of 10¹⁷ to 10²¹ per cm³ that give the coefficient the carriers' own sign, and leave the Fermi level within 0.5 eV of the gap.", "Doping only moves the Fermi level in the static crystal's bands, which is crude at 10²¹ per cm³. Phonon drag and polarons are left out, and whether the crystal can be so doped or so heated isn't calculated.", "The remaining notes are on the crystal's structure and ground state.", "The gap in r²SCAN is typically 20 to 30% too narrow, by our tests."], "caution": "Some of these results are doubtful; see the notes after them.", "values": {"net_doping_per_cm3": [1e+18, 1e+19, 1e+20, 1e+21], "seebeck_coefficient_microvolt_per_K": {"300 K": [703, 504, 305, 102], "600 K": [746, 548, 349, 148], "900 K": [774, 575, 376, 176]}, "seebeck_coefficient_with_scattering_by_density_of_states_microvolt_per_K": {"300 K": [714, 515, 318, 115], "600 K": [741, 542, 343, 132], "900 K": [758, 559, 360, 154]}, "seebeck_coefficient_by_axis_microvolt_per_K": {"best conducting": {"300 K": [704, 505, 306, 100], "600 K": [740, 541, 342, 138], "900 K": [764, 565, 366, 164]}, "second": {"300 K": [675, 477, 281, 155], "600 K": [867, 668, 473, 290], "900 K": [877, 679, 480, 274]}, "third": {"300 K": [684, 486, 284, 73], "600 K": [751, 552, 354, 168], "900 K": [787, 589, 390, 195]}}, "conductivity_over_relaxation_time_1e18_per_ohm_m_s": {"300 K": [0.011, 0.11, 1.1, 10], "600 K": [0.0092, 0.092, 0.91, 8.3], "900 K": [0.0073, 0.073, 0.72, 6.5]}, "conductivity_over_relaxation_time_by_axis_1e18_per_ohm_m_s": {"best conducting": {"300 K": [0.032, 0.32, 3.2, 30], "600 K": [0.026, 0.26, 2.6, 23], "900 K": [0.02, 0.2, 2.0, 17]}, "second": {"300 K": [0.0011, 0.011, 0.1, 0.69], "600 K": [0.0014, 0.014, 0.14, 1.6], "900 K": [0.0019, 0.019, 0.19, 2.1]}, "third": {"300 K": [0.00015, 0.0015, 0.015, 0.11], "600 K": [0.00012, 0.0012, 0.011, 0.1], "900 K": [9.6e-05, 0.00096, 0.0096, 0.089]}}, "fermi_level_below_the_valence_band_top_eV": {"300 K": [-0.16, -0.1, -0.04, 0.04], "600 K": [-0.36, -0.24, -0.12, 0.02], "900 K": [-0.58, -0.4, -0.22, -0.02]}, "conductivity_mass_in_electron_masses": {"300 K": [2.6, 2.6, 2.6, 2.8], "600 K": [3.1, 3.1, 3.1, 3.4], "900 K": [3.9, 3.9, 3.9, 4.3]}, "seebeck_mass_in_electron_masses": {"300 K": [5.1, 5.0, 4.9, 3.7], "600 K": [3.5, 3.5, 3.5, 3.0], "900 K": [2.9, 2.9, 2.9, 2.6]}, "highest_power_factor_over_relaxation_time_1e10_W_per_m_K2_s": {"300 K": 15, "600 K": 19, "900 K": 20}, "doping_at_that_power_factor_per_cm3": {"300 K": 4e+20, "600 K": 6e+20, "900 K": 8e+20}, "seebeck_coefficient_at_that_power_factor_microvolt_per_K": {"300 K": 184, "600 K": 188, "900 K": 193}, "gap_of_these_bands_eV": 3.99}, "structure": {"cell": {"a": 14.514, "b": 6.331, "c": 5.42, "beta": 105.7}, "sites": [["Na", "4c", 0.2278, 0, 0.4784], ["H", "4c", 0.086, 0.6464, 0.258], ["H", "4c", 0.0975, 0.6559, 0.5519], ["S", "4c", 0.0234, 0.085, 0.8414], ["S", "4c", 0.1343, 0.3193, 0.9168], ["O", "4c", 0.0892, 0.5271, 0.8836], ["O", "4c", 0.1245, 0.7058, 0.4171], ["O", "4c", 0.1813, 0.2672, 0.7183], ["O", "4c", 0.193, 0.2801, 0.1767]], "relaxed_in": "r²SCAN", "starting_structure": "a calculated one from the Materials Project"}, "ground_state": {"method": "r²SCAN", "program": "dft", "energy_above_hull_meV_per_atom": 40, "magnetic_order": "none"}, "notes_on_the_results": {"notes": ["The bands have a gap of 3.99 eV, against a gap of 3.99 eV without spin–orbit coupling.", "Within 0.3 eV of their top, the valence bands have maxima at the zone-boundary point k = (0.5, 0.5, −0.5) (one valley), at Γ (one valley, 0.14 eV lower) and at the zone-boundary point k = (0, 0, 0.5) (one valley, 0.17 eV lower). Here k is in the reciprocal axes of the conventional cell. Valleys with a barrier of under 15 meV between them count as one.", "The values without an axis are for grains of all orientations side by side. In so low a symmetry the axes are the conductivity's principal ones, which are found anew at each doping and temperature. It can conduct under 5% as well along the second and along the third as it does at best, so the coefficient there is of little use."]}, "run_times": {"this_property": ["r²SCAN+SOC single point with band energies, 3 runs (18 atoms, 48 k-points): from 26 s (bands at 48 k-points) to 76 s (bands at 263 k-points) on 16 vCPUs (AMD EPYC), summing to 2.5 min.", "BoltzTraP2, band interpolation and Boltzmann transport (18 atoms, 14 bands, 430 irreducible k-points): 8 s on 4 vCPUs (Intel Xeon).", "BoltzTraP2, band interpolation and search for valleys (18 atoms, 14 bands, 430 irreducible k-points): 3 s on 4 vCPUs (Intel Xeon).", "Together these used 40 vCPU-minutes."]}}